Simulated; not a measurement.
{"formula": "ZrI2Br", "space_group": "Ama2", "property": "electric field gradients and quadrupole couplings", "method": {"name": "r²SCAN+rVV10", "program": "dft", "known_error": "In our tests on 74 crystals, none a known magnet or with a U, 83 quadrupole couplings lay typically 10% from the measured ones, but small ones can be far off, and in four salts with nearly degenerate d orbitals Fe's Mössbauer splittings were mostly 1.6 to 3 times too large."}, "notes": ["The gradients are for atoms at rest. Vzz is the tensor's principal value of largest size. A coupling is the size of eQVzz/h, for the isotope's tabulated quadrupole moment Q (Stone, IAEA, INDC(NDS)-0833, 2021). A site's number counts its element's sites in the structure's order.", "Spin–orbit coupling is left out, which can move the gradients at and beside I. In our tests it moved some heavy elements' by next to nothing, and Bi's in Bi₂Se₃ by over half.", "The gradients are those of the magnetic state, whose order, uneven filling of the orbitals or slight distortion can give a site a gradient or an asymmetry that the structure's symmetry forbids. Where it makes a site's atoms differ, the largest is given. An NQR line leaves out the hyperfine field of that order, which would split it.", "The remaining notes are on the crystal's structure and ground state.", "Without a U, r²SCAN+rVV10 can turn an insulating oxide or halide with moments into a metal.", "r²SCAN+rVV10 can give a metal moments that are too large, or that the real one lacks, and can choose the wrong order."], "caution": "Some of these results are doubtful; see the notes after them.", "structure": {"cell": {"a": 6.42, "b": 7.265, "c": 12.362}, "sites": [["Zr", "4a", 0, 0, 0], ["I", "4b", 0.25, 0.1701, 0.1676], ["I", "4b", 0.25, 0.1663, 0.4945], ["Br", "4b", 0.25, 0.1436, 0.844]], "relaxed_in": "r²SCAN+rVV10", "starting_structure": "a calculated one from the Open Quantum Materials Database"}, "values": {"sites": {"Zr": {"Vzz_1e21_V_per_m2": -11.4, "asymmetry": 0.02, "isotope": "91Zr", "quadrupole_coupling_size_MHz": 48.4, "highest_NQR_line_MHz": 14.5}, "I1": {"Vzz_1e21_V_per_m2": -16.0, "asymmetry": 0.92, "isotope": "127I", "quadrupole_coupling_size_MHz": 267, "highest_NQR_line_MHz": 71.4}, "I2": {"Vzz_1e21_V_per_m2": -16.7, "asymmetry": 0.9, "isotope": "127I", "quadrupole_coupling_size_MHz": 278, "highest_NQR_line_MHz": 74.6}, "Br": {"Vzz_1e21_V_per_m2": -10.7, "asymmetry": 0.64, "Vzz_axis": "at 89° to its shortest bond (to Zr)", "isotope": "79Br", "quadrupole_coupling_size_MHz": 79.6, "highest_NQR_line_MHz": 42.5}}}, "ground_state": {"method": "r²SCAN+rVV10", "program": "dft", "energy_above_hull_meV_per_atom": 10, "magnetic_order": "antiferromagnetic", "kind_of_order_is_decided_in_this_method": false}, "notes_on_the_results": {"notes": ["By Löwdin's projections, Br's p orbital along the axis of Vzz holds 1.85 electrons, and the two across it 1.75 each on average. These counts move charge from anions to cations, so they compare only between sites with like neighbours, and to about 0.03 electron. In our tests an imbalance of under 0.2 electron followed the gradient poorly.", "At Zr, I1 and I2, a coarser mesh of k-points may change the gradient by up to a quarter, or by 0.04 × 10²¹ V/m² where it is small.", "Where the asymmetry is near 1, Vzz's sign and axis say little.", "The remaining notes are on the crystal's structure and ground state.", "The magnetic order is undecided, since the lowest states are too close to rank with confidence."]}, "run_times": {"this_property": ["r²SCAN+rVV10 single point with electric field gradients, 2 runs (16 atoms, spin-polarised): 52 s (150 k-points) and 3.1 min (336 k-points) on 16 vCPUs.", "r²SCAN+rVV10 single point (16 atoms, 150 k-points, spin-polarised): 2.0 min on 16 vCPUs (Intel Xeon).", "Together these used 95 vCPU-minutes."]}}